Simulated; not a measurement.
{"formula": "SrLaPtAu", "space_group": "Amm2", "property": "optical response and colour of a metal", "method": {"name": "r²SCAN", "program": "dft", "known_error": "In our tests on 21 metals, its reflectance near 633 nm missed the measured one by 4 percentage points in the median, but by 19 to 28 in copper, TiN and AuAl₂, and in an earlier test by 38 in VN."}, "notes": ["The spectrum is that of independent particles, without local fields or spin–orbit coupling. The free electrons' damping isn't calculated, but taken as 0.1 eV. The transitions between bands are smeared by 0.1 eV, and their lifetimes, which would smooth peaks and dips, are left out.", "A reflectance is a flat surface's at normal incidence, and the colour is that of its mirror reflection in daylight. They and ε are means over polarisations. The film is free-standing and has that mean ε, and the sunlight is AM1.5G. The sphere is far smaller than the wavelength, and a value for a range is a mean over photon energy. The dip is the lowest clear local minimum from 390 to 750 nm, and its place is only rough.", "r²SCAN puts the filled d bands of Au too high, so any transitions from them begin too low, in a true metal by some tenths of an eV. r²SCAN misplaces the f levels of La, so the transitions from or to them are unreliable.", "The lowest plasmon is taken as the first energy at which ε₁ rises through zero with an ε₂ under 2, or under 5 if that zero is sharp. The strongest peak of energy loss can lie far higher. Over 8 eV ε₁ often grazes zero, so the plasmon can be many eV wide, and another zero could have counted. Its energy hasn't been tested against measurement."], "structure": {"cell": {"a": 4.504, "b": 4.108, "c": 11.68}, "sites": [["Sr", "2a", 0, 0, 0], ["La", "2b", 0.5, 0, 0.274], ["Pt", "2a", 0, 0, 0.7315], ["Au", "2b", 0.5, 0, 0.5614]], "relaxed_in": "r²SCAN", "starting_structure": "a calculated one from the Alexandria database"}, "values": {"unscreened_plasma_energy_of_free_electrons_eV": 4.11, "least_unscreened_plasma_energy_over_polarisations_eV": 3.59, "polarisation_of_plasmon_and_onset": "along a", "lowest_plasmon_eV": 9.66, "interband_onset_eV": null, "reflectance_percent": {"450 nm": 45, "550 nm": 38, "633 nm": 34, "650 nm": 36}, "permittivity_at_633_nm": {"ε1": 1.6, "ε2": 7.4}, "dip_in_reflectance": {"wavelength_nm": 610, "reflectance_percent": 32}, "interband_ε2": {"0.5 eV": 47, "0.75 eV": 31, "1 eV": 24, "1.25 eV": 16, "1.5 eV": 11, "2 eV": 7.2, "3 eV": 12, "5 eV": 6.4}, "colour_CIELAB": {"L*": 67, "a*": -2, "b*": -9, "C*": 9}, "sunlight_absorbed_by_an_opaque_piece_percent": 47, "daylight_through_a_10_nm_film_percent": 40, "width_of_hyperbolic_range_eV": 0.0, "absorption_of_a_small_sphere_in_water_um2_per_um3": {"400 to 700 nm": 19, "700 to 1350 nm": 10}, "mean_interband_ε2_from_800_to_2500_nm": 24}, "ground_state": {"method": "r²SCAN", "program": "dft", "energy_above_hull_meV_per_atom": 72, "magnetic_order": "none"}, "notes_on_the_results": {"notes": ["The free electrons' plasma energy is 4.11 eV (4.5 along a, 4.2 along b and 3.6 along c). The plasmon is given for light polarised along a, where the crystal conducts best. That polarisation's ε₁ first rises through zero at 1.77 eV, but with an ε₂ of 9.7 that is too damped to count as a plasmon. The lowest zero that is sharp, or has little loss, is the plasmon at 9.66 eV.", "Up to 8 eV, the mean ε₂ of the transitions between bands has a local peak of 13 at 2.7 eV. For light polarised along a, the ε₂ of the transitions between bands is already over 1 at 0.3 eV, the lowest energy that is looked at, so no onset is given. A clear window, in which it stays under 1 just above the plasmon, is looked for only where the plasmon lies under 5 eV.", "At 633 nm, by axis, ε is 4.0 + 8.9i along a, −0.33 + 7.5i along b and 1.1 + 5.7i along c. Depending on the polarisation, it reflects 34% along a, 38% along b and 29% along c, a contrast of 9 points.", "Between 0.5 and 5 eV, a small sphere of it in water absorbs with its most prominent peak at 1.80 eV, where its cross-section for each volume is 23 μm² per μm³ and ε is −2.1 + 6.0i for the polarisation that absorbs most. By 5 eV that cross-section has risen further, to 65. The sphere's plasmon needs ε₁ near −3.5 and a small ε₂.", "From 4.02 eV to 5.57 eV, ε₁ is negative for one polarisation and positive for another, and that is the widest of several such stretches. But to count as hyperbolic it has to be larger in size than ε₂ in both, and no such range is 0.05 eV wide. Within that stretch it comes nearest at 4.92 eV, where ε is −1.5 + 6.1i along a, 1.3 + 6.6i along b and 0.50 + 5.7i along c."]}, "run_times": {"this_property": ["r²SCAN single point with independent-particle optics (4 atoms, 576 k-points, 83 bands, k·p interpolation between the k-points): 96 s on 4 vCPUs (Intel Xeon)."]}}